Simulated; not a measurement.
{"formula": "Zr3Ru", "space_group": "P4/mmm", "property": "orbital make-up of the electronic states", "method": {"name": "r²SCAN, with Löwdin's projections of the states", "program": "our DFT code", "known_error": "In our tests on 61 crystals, our DFT code and VASP agreed within 0.05 eV on a centre and 1 point on a share nine times in ten, but another choice of orbitals often changes a share by 10 to 60% of itself, and typically moves a centre by 0.1 eV, or by 0.3 for an early metal's d and 0.7 for a metal's p."}, "notes": ["Our DFT code projects the states on free atoms' orbitals, made orthogonal by Löwdin's method, and our own script averages over energy, so counts and shares are approximate.", "A shell's centre is the mean energy of the middle 80% of its filled states, over all its element's atoms, and its marks are the means around their 10% and 90% points. Its count includes its share of the bonds, so a formally empty shell has one too.", "Energies are from the Fermi level, and states are counted down to −12 eV, or −17 for Zr 4d. A shell may have gaps between its marks, so its centre is a mean and needn't be a level. Weight in a distant band can pull a mark far out, and the centre too.", "Densities of states are of both spins, and are converged to about 5%, except beside narrow peaks and in dips. Those at the Fermi level are averaged over about 0.1 eV, so beside a steep edge they take in its tail.", "The rest of the states lies in shells that aren't named, such as most elements' outer s, or in no orbital, as between the atoms. Most metals' empty p shells aren't projected on, so their neighbours' counts and shares take in part of that weight."], "values": {"filled_shells": {"Zr 4d": {"electrons_per_atom": 3.1, "centre_eV": -1.64, "lower_mark_eV": -3.5, "upper_mark_eV": -0.3}, "Ru 4d": {"electrons_per_atom": 7.4, "centre_eV": -2.6, "lower_mark_eV": -3.7, "upper_mark_eV": -1.2}}, "states_at_the_fermi_level_per_eV_per_atom": 0.87, "mean_states_per_eV_per_atom_in_ranges_from_the_fermi_level": {"−1.5 to 0 eV": 1.04, "−0.3 to 0 eV": 1.15, "0 to 0.3 eV": 0.74, "0 to 1.5 eV": 0.82}, "shares_at_the_fermi_level_percent": {"Zr 4d": 72, "Ru 4d": 12, "the rest": 16}, "states_at_the_fermi_level_per_eV_per_atom_of_its_element": {"Zr 4d": 0.83, "Ru 4d": 0.43}}, "structure": {"cell": {"a": 3.281, "c": 7.477}, "sites": [["Zr", "1a", 0, 0, 0], ["Zr", "2h", 0.5, 0.5, 0.2846], ["Ru", "1b", 0, 0, 0.5]], "relaxed_in": "r²SCAN", "starting_structure": "a calculated one from the Alexandria database"}, "ground_state": {"method": "r²SCAN", "program": "our DFT code", "energy_above_hull_meV_per_atom": 43, "magnetic_order": "none"}, "notes_on_the_results": {"notes": ["Within 1.5 eV of the Fermi level the density of states, per eV and atom and averaged over about 0.1 eV, is highest (1.30) at the upper end of that range. Within 1.5 eV of the Fermi level it is lowest (0.62) at +0.95 eV."]}, "run_times": {"this_property": ["Our DFT code, r²SCAN single point with density of states (4 atoms, 605 k-points, 3,600-point k-mesh for the density of states): 29 s on 4 vCPUs (Intel Xeon)."]}}